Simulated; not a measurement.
{"formula": "C17H15FO3S", "space_group": "P-1", "property": "spin–orbit splittings at the band edges", "method": {"name": "r²SCAN with spin–orbit coupling", "program": "dft", "known_error": "In our tests on 11 semiconductors with no atom heavier than tellurium, r²SCAN's split-off energies were typically 5% under the measured ones (in Carrier and Wei, arXiv:cond-mat/0403409), while its gaps are usually too narrow, and its spin splittings have had only one test against measurement (Sakano et al., arXiv:1205.3005)."}, "notes": ["The bands, and so the gap, were made self-consistent with spin–orbit coupling, with no atom moved.", "The crystal has an inversion, which with time reversal keeps every level twofold, so no band's spins are split.", "Coordinates of k are in the reciprocal axes of the conventional cell.", "The remaining notes are on the crystal's structure and ground state.", "In a crystal of molecules, the gap in r²SCAN+rVV10 was typically 35 to 45% narrower than by G₀W₀ in our tests."], "structure": {"cell": {"a": 7.746, "b": 9.621, "c": 11.281, "alpha": 65.96, "beta": 82.46, "gamma": 67.6}, "sites": [["C", "2i", 0.0689, 0.055, 0.2253], ["C", "2i", 0.0996, 0.1856, 0.3811], ["C", "2i", 0.126, 0.4883, 0.2341], ["C", "2i", 0.1314, 0.0629, 0.3392], ["C", "2i", 0.1766, 0.511, 0.1064], ["C", "2i", 0.1965, 0.5452, 0.3052], ["C", "2i", 0.2015, 0.114, 0.5027], ["C", "2i", 0.2306, 0.17, 0.5917], ["C", "2i", 0.2184, 0.1107, 0.9025], ["C", "2i", 0.2874, 0.9482, 0.5256], ["C", "2i", 0.2975, 0.5934, 0.0477], ["C", "2i", 0.3217, 0.6242, 0.2482], ["C", "2i", 0.3445, 0.0582, 0.7013], ["C", "2i", 0.3696, 0.6459, 0.1208], ["C", "2i", 0.3701, 0.1156, 0.801], ["C", "2i", 0.3989, 0.8339, 0.6336], ["C", "2i", 0.4263, 0.8924, 0.7212], ["H", "2i", 0.003, 0.1766, 0.152], ["H", "2i", 0.032, 1.0065, 0.746], ["H", "2i", 0.0796, 0.1826, 0.8563], ["H", "2i", 0.1214, 0.4665, 0.0517], ["H", "2i", 0.1539, 0.5303, 0.4035], ["H", "2i", 0.1874, 0.9835, 0.1848], ["H", "2i", 0.1666, 0.2975, 0.5776], ["H", "2i", 0.2242, -0.0142, 0.9585], ["H", "2i", 0.2352, 0.1611, 0.9693], ["H", "2i", 0.3346, 0.6164, 0.9475], ["H", "2i", 0.3802, 0.6682, 0.3016], ["H", "2i", 0.3662, 0.2409, 0.7525], ["H", "2i", 0.4615, 0.7062, 0.6488], ["H", "2i", 0.5068, 0.0401, 0.8502], ["H", "2i", 0.5137, 0.8076, 0.8076], ["O", "2i", 0.1299, 0.5519, 0.5958], ["O", "2i", 0.1455, 0.5889, 0.7999], ["O", "2i", 0.2443, 0.9182, 0.4263], ["S", "2i", 0.0361, 0.6098, 0.6954], ["F", "2i", 0.4905, 0.7221, 0.0644]], "relaxed_in": "r²SCAN+rVV10", "starting_structure": "a measured one from the Crystallography Open Database"}, "values": {"r²SCAN_gap_without_the_coupling_eV": 3.37, "r²SCAN_gap_with_the_coupling_eV": 3.37, "valence_top_at": "zone-boundary point k = (0.5, 0.5, 0.5)", "conduction_bottom_at": "zone-boundary point k = (0.5, 0.5, 0)", "valence_spin_splitting_meV": 0, "valence_spin_splitting_coefficient_α_eV_Å": 0, "conduction_spin_splitting_meV": 0, "conduction_spin_splitting_coefficient_α_eV_Å": 0}, "ground_state": {"method": "r²SCAN+rVV10", "program": "dft", "energy_above_hull_meV_per_atom": 217, "magnetic_order": "none"}, "notes_on_the_results": {"notes": ["Without the coupling, neither edge is a threefold level that lies clear of the other bands, so no split-off energy is given.", "The remaining notes are on the crystal's structure and ground state.", "Its volume ends 6% smaller than in the measured structure from which it began. The calculation leaves out thermal and zero-point expansion."]}, "run_times": {"this_property": ["r²SCAN single point, 2 runs (74 atoms): 19 s (18 k-points) and 32 s (60 k-points) on 16 vCPUs (Intel Xeon).", "r²SCAN single point with band energies, 3 runs (74 atoms, 18 k-points): from 27 s (bands at 15 k-points) to 59 s (bands at 82 k-points) on 16 vCPUs (Intel Xeon), summing to 2.4 min.", "r²SCAN+SOC single point with band energies (74 atoms, 18 k-points, with a search for the band edges over many further k-points): 49 s on 16 vCPUs (Intel Xeon).", "Together these used 64 vCPU-minutes."]}}